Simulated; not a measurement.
{"formula": "SrMg2PtZn", "space_group": "I4mm", "property": "optical response and colour of a metal", "method": {"name": "r²SCAN", "program": "dft", "known_error": "In our tests on 21 metals, its reflectance near 633 nm missed the measured one by 4 percentage points in the median, but by 19 to 28 in copper, TiN and AuAl₂, and in an earlier test by 38 in VN."}, "notes": ["The spectrum is that of independent particles, without local fields or spin–orbit coupling. The free electrons' damping isn't calculated, but taken as 0.1 eV. The transitions between bands are smeared by 0.1 eV, and their lifetimes, which would smooth peaks and dips, are left out.", "A reflectance is a flat surface's at normal incidence, and the colour is that of its mirror reflection in daylight. They and ε are means over polarisations. The film is free-standing and has that mean ε, and the sunlight is AM1.5G. The sphere is far smaller than the wavelength, and a value for a range is a mean over photon energy.", "The lowest plasmon is taken as the first energy at which ε₁ rises through zero with an ε₂ under 2, or under 5 if that zero is sharp. The strongest peak of energy loss can lie far higher. Over 8 eV ε₁ often grazes zero, so the plasmon can be many eV wide, and another zero could have counted. Its energy hasn't been tested against measurement."], "structure": {"cell": {"a": 4.374, "c": 11.944}, "sites": [["Sr", "2a", 0, 0, 0], ["Mg", "4b", 0, 0.5, 0.2365], ["Pt", "2a", 0, 0, 0.6051], ["Zn", "2a", 0, 0, 0.3936]], "relaxed_in": "r²SCAN", "starting_structure": "a calculated one from the Open Quantum Materials Database"}, "values": {"unscreened_plasma_energy_of_free_electrons_eV": 5.14, "polarisation_of_plasmon_and_onset": "none, as they are those of the mean ε", "lowest_plasmon_eV": 10.13, "interband_onset_eV": null, "reflectance_percent": {"450 nm": 55, "550 nm": 71, "633 nm": 69, "650 nm": 69}, "permittivity_at_633_nm": {"ε1": -11, "ε2": 12}, "interband_ε2": {"0.5 eV": 91, "0.75 eV": 69, "1 eV": 31, "1.25 eV": 19, "1.5 eV": 16, "2 eV": 12, "3 eV": 6.5, "5 eV": 2.7}, "plasmonic_quality_−ε1/ε2_at_633_nm": 0.9, "colour_CIELAB": {"L*": 87, "a*": -5, "b*": 11, "C*": 12}, "sunlight_absorbed_by_an_opaque_piece_percent": 28, "daylight_through_a_10_nm_film_percent": 38, "width_of_hyperbolic_range_eV": 0.0, "absorption_of_a_small_sphere_in_water_um2_per_um3": {"400 to 700 nm": 28, "700 to 1350 nm": 4.3}, "mean_interband_ε2_from_800_to_2500_nm": 42}, "ground_state": {"method": "r²SCAN", "program": "dft", "energy_above_hull_meV_per_atom": 34, "magnetic_order": "none"}, "notes_on_the_results": {"notes": ["The free electrons' plasma energy is 5.14 eV (5.1 across c and 5.2 along c). With the transitions between bands, the lowest plasmon lies at 10.13 eV, where the mean ε₁ rises through zero and ε₂, with the free electrons' part, is 1.0. By axis, the lowest plasmons are: none under 8 eV across c and 7.95 eV along c.", "The mean ε₂ of the transitions between bands is already over 1 at 0.3 eV, the lowest energy that is looked at, so no onset is given. A clear window, in which it stays under 1 just above the plasmon, is looked for only where the plasmon lies under 5 eV.", "At 633 nm, by axis, ε is −7.8 + 14i across c and −17 + 7.6i along c. Depending on the polarisation, it reflects 61% across c and 83% along c, a contrast of 21 points by the unrounded values.", "Between 0.5 and 5 eV, a small sphere of it in water absorbs with its most prominent peak at 4.64 eV, where its cross-section for each volume is 161 μm² per μm³ and ε is −3.3 + 2.1i for the polarisation that absorbs most. The sphere's plasmon needs ε₁ near −3.5 and a small ε₂."]}, "run_times": {"this_property": ["r²SCAN single point with independent-particle optics (5 atoms, 512 k-points, 75 bands, k·p interpolation between the k-points): 49 s on 4 vCPUs (AMD EPYC)."]}}